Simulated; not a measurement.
{"formula": "Cu2Au3Zn2", "space_group": "C2/m", "property": "Mössbauer parameters", "of": {"nucleus": "197Au"}, "method": {"name": "r²SCAN", "program": "dft", "known_error": "Those of linear gold(I) were 11 to 38% too small, and those of square-planar gold(III) up to 1.9 mm/s off, most of all where the measured one is near zero."}, "notes": ["Spin–orbit coupling is left out, which can move the gradients at and beside Au. In our tests it moved some heavy elements' by next to nothing, and Bi's in Bi₂Se₃ by over half."], "values": {"sites": {"Au1": {"isomer_shift_mm_per_s": null, "quadrupole_splitting_mm_per_s": -1.69, "Vzz_1e21_V_per_m2": -14.6, "asymmetry": 0.75, "Vzz_axis": "along c"}, "Au2": {"isomer_shift_mm_per_s": null, "quadrupole_splitting_mm_per_s": 1.81, "Vzz_1e21_V_per_m2": 15.5, "asymmetry": 0.79, "Vzz_axis": "at 69° to its shortest bond (to Zn)"}}}, "structure": {"cell": {"a": 7.658, "b": 4.349, "c": 7.224, "beta": 116.72}, "sites": [["Cu", "4i", 0.1863, 0, 0.402], ["Au", "2a", 0, 0, 0], ["Au", "4i", 0.2264, 0, 0.7849], ["Zn", "4i", 0.4694, 0, 0.2846]], "relaxed_in": "r²SCAN", "starting_structure": "a calculated one from the Alexandria database"}, "ground_state": {"method": "r²SCAN", "program": "dft", "energy_above_hull_meV_per_atom": 58, "magnetic_order": "none"}, "notes_on_the_results": {"notes": ["The parameters are for atoms at rest. Velocities are for the γ ray of 77.3 keV. The splitting has the sign of eQVzz, for the ground level's tabulated quadrupole moment Q of +547 mb (Stone, IAEA, INDC(NDS)-0833, 2021). A site's number counts its element's sites in the structure's order.", "At Au1 the isomer shift comes out as +1.09 mm/s.", "At Au2 the isomer shift comes out as +2.45 mm/s.", "By Löwdin's projections in the DFT code, Au1's d orbitals hold 9.78 electrons, and dxy + dx²−y² − (dxz + dyz)/2 − dz² is +0.03, with z along the axis of Vzz; Au2's d orbitals hold 9.77 electrons, and dxy + dx²−y² − (dxz + dyz)/2 − dz² is −0.04, with z along the axis of Vzz. These counts move charge from anions to cations, so they compare only between sites with like neighbours, and to about 0.03 electron. A positive imbalance makes Vzz more positive, but uneven p orbitals, which aren't counted, often outweigh it.", "The isomer shift is against a source in Pt, from the density at the nucleus by a straight line that is fitted to the measured shifts of 12 sites. It misses those by nearly a fifth of their range, so the shift isn't given as a value.", "The remaining notes are on the crystal's structure and ground state.", "The crystal's relaxation began in space group P-1 with 7 atoms in the primitive cell, and ended within 0.03 Å of the higher symmetry of space group C2/m."]}, "run_times": {"this_property": ["r²SCAN single point with electric field gradients (7 atoms, 4,200 k-points): 2.3 min on 16 vCPUs (Intel Xeon).", "r²SCAN single point with electric field gradients on a coarser k-mesh as a check (7 atoms, 1,920 k-points): 38 s on 16 vCPUs (Intel Xeon).", "r²SCAN single point (7 atoms, 847 k-points): 30 s on 16 vCPUs (AMD EPYC).", "Together these used 55 vCPU-minutes."]}}